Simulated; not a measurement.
{"formula": "CoF3", "space_group": "C2/m", "property": "band gap", "method": {"name": "HSE06, without phonons or spin–orbit coupling", "program": "dft", "known_error": "In our tests on 44 magnetic insulators of 3d metals, HSE06 missed the measured gap, mostly an edge of absorption, by 0.7 eV on average, and was usually too wide."}, "notes": ["Whether the gap is direct is judged in the zone of the magnetic cell, which is twice as large as the crystal's primitive cell and folds its bands.", "Excitations within a partly filled d shell can absorb light far below this gap.", "The remaining notes are on the crystal's structure and ground state.", "r²SCAN+U+rVV10 can choose the wrong magnetic order, or give one to a crystal that really has none."], "structure": {"cell": {"a": 5.005, "b": 9.286, "c": 4.602, "beta": 108.32}, "sites": [["Co", "4g", 0, 0.1583, 0], ["F", "4i", 0.2024, 0, 0.239], ["F", "8j", 0.2393, 0.1852, 0.7704]], "relaxed_in": "r²SCAN+U+rVV10 (U = 2.3 eV on Co)", "starting_structure": "a calculated one from the Open Quantum Materials Database"}, "values": {"band_gap_eV": 4.2, "gap_type": "indirect, but nearly direct", "least_direct_gap_eV": 4.23, "sizes_of_the_largest_moments_within_atomic_spheres_μB": {"Co": 3.15, "F": 0.2}}, "measured": ["Measured on CoF3 (R-3c): ordered moment 4.4 μB (for Co, 4.2 K)."], "ground_state": {"method": "r²SCAN+U+rVV10", "program": "dft", "energy_above_hull_meV_per_atom": 91, "band_gap_eV": 2.6, "magnetic_order": "antiferromagnetic"}, "notes_on_the_results": {"notes": ["The remaining notes are on the crystal's structure and ground state.", "The crystal lies 91 meV per atom above another structure of this formula, in space group C2/c."]}, "run_times": {"this_property": ["HSE06 single point with band energies (16 atoms, 40 k-points, bands at 9 k-points, spin-polarised): 35 s on 16 vCPUs (AMD EPYC)."]}}